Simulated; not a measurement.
{"formula": "NpPu4O10", "space_group": "I4/m", "property": "orbital make-up of the electronic states", "method": {"name": "r²SCAN+U (U = 1 eV on Np and 1 eV on Pu), with Löwdin's projections of the states", "program": "dft", "known_error": "We haven't tested it with a U on an f shell, and without a U another choice of orbitals often changes a share by 10 to 60% of itself, and typically moves a centre by 0.1 eV, or by 0.3 for an early metal's d and 0.7 for a metal's p."}, "notes": ["The DFT code projects the states on free atoms' orbitals, made orthogonal by Löwdin's method, and our own script averages over energy, so counts and shares are approximate.", "A shell's centre is the mean energy of the middle 80% of its filled states, over all its element's atoms, and its marks are the means around their 10% and 90% points. Its count includes its share of the bonds, so a formally empty shell has one too.", "What a shell has below the lowest energy that is counted, as in the 2s bands of N, O and F, is left out, so its count can be short.", "Energies are from the valence-band top, and states are counted down to −12 eV. A shell may have gaps between its marks, so its centre is a mean and needn't be a level. Weight in a distant band can pull a mark far out, and the centre too.", "The U lowers the filled states of the shell that it acts on and raises the empty ones, so these figures depend on its size.", "In reality the 5f states of Np and Pu are much changed by spin–orbit coupling and by correlation, which are left out, so their figures are only a rough guide.", "The shares of the highest filled and the lowest empty state are means over any states that are degenerate with them. Those within 0.3 eV can differ, since a flatter band nearby can outweigh that state.", "The rest of the states lies in shells that aren't named, such as most elements' outer s, or in no orbital, as between the atoms. Most metals' empty p shells aren't projected on, so their neighbours' counts and shares take in part of that weight.", "The d shells of Np and Pu are wide enough to take in part of the neighbours' states, so their weight in the filled states can be too high.", "The remaining notes are on the crystal's structure and ground state.", "The ground state's moments on neptunium and plutonium are the spins alone, without the orbital moments that spin–orbit coupling brings. The real moments on neptunium and plutonium, and their order, may be quite different, or they may vanish.", "r²SCAN+U can choose the wrong magnetic order, or give one to a crystal that really has none."], "caution": "The crystal's structure or ground state is in some doubt; see the notes after the results.", "values": {"filled_shells": {"Np 6d": {"electrons_per_atom": 1.3, "centre_eV": -4.08, "lower_mark_eV": -5.1, "upper_mark_eV": -2.3}, "Np 5f": {"electrons_per_atom": 3.7, "centre_eV": -0.76, "lower_mark_eV": -3.2, "upper_mark_eV": -0.1}, "Pu 6d": {"electrons_per_atom": 1.3, "centre_eV": -4.09, "lower_mark_eV": -5.1, "upper_mark_eV": -2.3}, "Pu 5f": {"electrons_per_atom": 4.7, "centre_eV": -1.8, "lower_mark_eV": -3.6, "upper_mark_eV": -0.7}, "O 2p": {"electrons_per_atom": 4.7, "centre_eV": -3.15, "lower_mark_eV": -4.7, "upper_mark_eV": -1.5}}, "shares_within_0.3_eV_of_the_valence_band_top_percent": {"Np 5f": 67, "O 2p": 19, "Pu 5f": 12, "Pu 6d": 1, "the rest": 2}, "shares_within_0.3_eV_of_the_conduction_band_bottom_percent": {"Pu 5f": 89, "O 2p": 5, "Np 5f": 3, "Pu 6d": 1, "the rest": 1}, "shares_of_the_highest_filled_state_percent": {"Np 5f": 49, "O 2p": 28, "Pu 5f": 21, "the rest": 2}, "shares_of_the_lowest_empty_state_percent": {"Pu 5f": 88, "Np 5f": 5, "O 2p": 3, "Pu 6d": 2, "Np 6d": 1, "the rest": 1}, "other_spins_edge_below_the_valence_band_top_eV": 1.44, "other_spins_edge_above_the_conduction_band_bottom_eV": 0.97, "top_and_bottom_have_opposite_spins": false}, "structure": {"cell": {"a": 8.563, "c": 5.413}, "sites": [["Np", "2a", 0, 0, 0], ["Pu", "8h", 0.1992, 0.4001, 0], ["O", "4d", 0, 0.5, 0.25], ["O", "16i", 0.0993, 0.201, 0.2496]], "relaxed_in": "r²SCAN+U (U = 1 eV on Np and 1 eV on Pu)", "starting_structure": "a guess, made by putting other elements into another crystal's structure, and relaxing or resizing it with learned potentials"}, "ground_state": {"method": "r²SCAN+U", "program": "dft", "energy_above_hull_meV_per_atom": 0, "magnetic_order": "ferromagnetic"}, "notes_on_the_results": {"notes": ["The remaining notes are on the crystal's structure and ground state.", "An order of the f orbitals shifts atoms by up to 0.02 Å, which is averaged out in the structure that is given.", "The electrons with a U may settle in several states, and this is the lowest that a search found in this cell."]}, "run_times": {"this_property": ["r²SCAN+U single point with density of states (15 atoms, 6×6×6 k-mesh, 12×12×12 k-mesh for the density of states, spin-polarised): 1.7 min on 16 vCPUs (AMD EPYC)."]}}